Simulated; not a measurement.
{"title": "On bare CuO(111), NbF₅ hands one F to one Cu atom, while the rest of it bonds to an O atom", "sort": "barrier of a ligand's transfer to an oxide", "process": "A model of a step in thermal atomic layer etching. Materials and reagents are varied systematically, so this pair needn't be a known or workable etch.", "equation": "O* + NbF₅ → O–NbF₄* + F*", "notation": "A star marks what is bound to the surface. Each gas is the one written molecule, though some would condense or form dimers, as those of Al and Ga do strongly.", "surface": "bare CuO(111). The reacting atom is one of the top Cu atoms, chosen for its low coordination. It starts with 3 O as neighbours. Only paths that hand the ligand to that atom were searched.", "series": [{"series": "On oxides, NbF₅ hands one F to a metal atom, while the rest of it bonds to an O atom", "what_changes": "the surface", "here": "bare CuO(111)"}, {"series": "On bare CuO(111), a reagent hands one F to one Cu atom, while the rest of it bonds to an O atom", "what_changes": "the reagent", "here": "NbF₅"}, {"series": "On bare CuO(111), MF₅ hands one F to one Cu atom, while the rest of it bonds to an O atom", "what_changes": "the central atom M", "here": "Nb"}], "method": {"slab": "The slab was cut from the crystal, at r²SCAN+rVV10's lattice, as a stoichiometric and nonpolar one whose ending the learned potential PET-MAD chose. Both its sides were relaxed in r²SCAN+rVV10 before its lowest atoms were held. Its ions start in high spin, in an antiferromagnetic order. The searches for lower electronic states keep that order, and no Hubbard U is used. For this record DFT relaxed all but the 32 held atoms of the slab's 128 (Cu₆₄O₆₄), in a periodic cell of 11.49 by 12.90 Å at 111° (1.39 nm²) that is 25 Å high.", "dft": "Plane-wave PAW DFT, with a cutoff of 570 eV (around which the plane waves fade out), a 2×2 mesh of k-points shifted from Γ by 0.5 and 0.5 of a step, Gaussian smearing of 0.02 eV and a dipole correction. Each gas is one molecule in a box, at the same cutoff. Structures were converged on r²SCAN+rVV10's own forces, to 0.03 eV/Å unless a doubt says otherwise, by our optimiser, in which a learned potential only chooses the next point. Each energy is then a single point with a search for lower electronic states, magnetic ones included. The values in HSE06-D3(BJ), rev-vdW-DF2 and RPBE are such single points on r²SCAN+rVV10's structures, and not those methods' own minima or saddles. RPBE has no dispersion term, so can put a state that dispersion binds, as it does a large adsorbed molecule, far too high.", "search": "Paths were searched with the potential PET-MAD (PET-MAD-S 1.6, learned from r²SCAN without spin), with D3(BJ) added. From 40 choices of reacting atoms it relaxed 208 poses with the bonds half made, tried to climb from 32 of them to saddles, and drove the bonds from 20 other starts, and found 43 paths, repeats included. The choices were of these sorts: Nb goes to a bridging O of the same Cu atom; Nb goes to a bridging O that isn't bonded to that Cu atom. 4 of the lowest paths were then tried in DFT. The record gives one that runs downhill from the gas if there is one, and otherwise the lowest, preferring those without side reactions. Each saddle has a negative curvature in DFT, and was followed down on both sides. A lower path, or another reaction altogether, may exist. Any barrier between the gas and the path's start wasn't searched for in DFT.", "zero_point_terms": "They are harmonic, from the vibrations of 12 atoms at and around the reacting bonds, with all the others held."}, "known_errors": ["This sort of step hasn't been checked against measurements on surfaces.", "A search with twice the effort and another seed led DFT to a highest saddle or a product over 0.1 eV lower in 8 of 28 repeated cases (by up to 1.19 eV), and to another sort of outcome in 3. On bare oxides alone, it found a lower one in 4 of 7. A finer k-mesh changed 14 cases' energies by 0.003 eV on average (0.4% of their mean size), and by at most 0.01.", "Molecules and crystals passed our check of the changes between like cases, against measured or tabulated enthalpies, which include the vibrations that these energies lack. r²SCAN+rVV10's mean errors, with their shares of the enthalpies' mean size, were 0.17 eV (5%) for 19 sublimations of halides, 0.10 eV (9%) for 13 gaseous dimers and adducts, 0.31 eV (33%) for 9 gas reactions that each exchange two to four F for Cl (half of it from InF₃ alone) and 0.33 eV (35%) for 4 reactions that form gaseous acetylacetonates. In the first two groups its values mostly lie above the enthalpies. On r²SCAN+rVV10's structures the four shares were 4, 8, 50 and 52% in HSE06-D3(BJ); 11, 10, 39 and 46% in rev-vdW-DF2; 43, 42, 41 and 53% in RPBE; 4, 5, 35 and 24% in ωB97M-V.", "Energies are electronic ones, extrapolated to no smearing, with no zero-point, thermal or entropy terms and no spin–orbit coupling. They hold for this slab and coverage, and the slab's size wasn't varied for this case.", "Products in which the halogen has also taken the site of one of the surface's O weren't sought, so the series leave out the few that turned up. "], "doubts": ["r²SCAN+rVV10 makes CuO's cell 10% shorter along a and 14% longer along b than measured (Crystallography Open Database, 7212242), and the slab has that lattice."], "reacting_bonds": {"site_and_mechanism": "Nb goes to a bridging O of the same Cu atom", "bonds_to_form": ["F130–Cu60", "Nb129–O120"], "bonds_to_break": ["Nb129–F130"], "bonds_free_to_break_or_stay": ["O120–Cu60"]}, "outcome": "One saddle was found on the path.", "values": [{"quantity": "barrier", "definition": "The energy of the saddle less that of the adsorbed complex. The path itself starts 0.11 eV above the latter, and no barrier between those two was calculated.", "eV": {"r²SCAN+rVV10": 0.49, "HSE06-D3(BJ)": 0.39, "rev-vdW-DF2": 0.66, "RPBE": 0.76}, "agreement": "The slab's 3 methods with dispersion span 0.27 eV, or 55% of r²SCAN+rVV10's value.", "zero_point_term_to_add_eV": {"r²SCAN+rVV10": 0.0}}, {"quantity": "saddle's energy from the gas", "definition": "The energy of the saddle less that of the reactants apart. It's negative where the saddle lies below the gas's level.", "eV": {"r²SCAN+rVV10": -1.93, "HSE06-D3(BJ)": -2.13, "rev-vdW-DF2": -0.75, "RPBE": 0.17}, "agreement": "The slab's 3 methods with dispersion agree on the sign, and span 1.38 eV, or 72% of r²SCAN+rVV10's value. RPBE, without dispersion, has the opposite sign to r²SCAN+rVV10.", "zero_point_term_to_add_eV": {"r²SCAN+rVV10": 0.02}}, {"quantity": "reverse barrier", "definition": "The energy of the saddle less that of the path's end.", "eV": {"r²SCAN+rVV10": 0.24, "HSE06-D3(BJ)": 0.25, "rev-vdW-DF2": 0.26, "RPBE": 0.31}, "agreement": "The slab's 3 methods with dispersion span 0.02 eV, or 8% of r²SCAN+rVV10's value.", "zero_point_term_to_add_eV": {"r²SCAN+rVV10": 0.01}}, {"quantity": "adsorption energy", "definition": "The energy of the adsorbed complex less that of the reactants apart. It's negative where the gas binds. That state is a chemically bound adduct, with Nb129–O120 formed. Only places near the reacting sites were searched.", "eV": {"r²SCAN+rVV10": -2.41, "HSE06-D3(BJ)": -2.52, "rev-vdW-DF2": -1.42, "RPBE": -0.59}, "agreement": "The slab's 3 methods with dispersion agree on the sign, and span 1.10 eV, or 46% of r²SCAN+rVV10's value. RPBE, without dispersion, has the same sign as r²SCAN+rVV10.", "zero_point_term_to_add_eV": {"r²SCAN+rVV10": 0.02}}, {"quantity": "reaction energy", "definition": "The energy of the path's end less that of the reactants apart. It's negative where the step releases energy. The product is the minimum in which this path ends, and may not be the lowest.", "eV": {"r²SCAN+rVV10": -2.17, "HSE06-D3(BJ)": -2.38, "rev-vdW-DF2": -1.02, "RPBE": -0.14}, "agreement": "The slab's 3 methods with dispersion agree on the sign, and span 1.36 eV, or 63% of r²SCAN+rVV10's value. RPBE, without dispersion, has the same sign as r²SCAN+rVV10.", "zero_point_term_to_add_eV": {"r²SCAN+rVV10": 0.01}}], "rate_constants": {"about": "log₁₀ of rates in s⁻¹ over one saddle at one site, by harmonic transition-state theory. Each takes its method's energies, and r²SCAN+rVV10's quantum vibrations of the atoms that the zero-point terms cover, with those under 50 cm⁻¹ raised to that. The spread is that of the methods with dispersion. It isn't the whole error, since tunnelling, other paths, anharmonic motion and the other atoms' entropy are left out. None is given where a barrier is too low for the theory, or from a molecule that the method binds by under 3kT. They haven't been checked against measurements, and aren't rates of growth or etching.", "tables": [{"of": "From the adsorbed complex over the saddle. The molecule can desorb instead, so this doesn't rank gases by how readily they react.", "rates": [{"celsius": 150, "log10_per_second": {"r²SCAN+rVV10": 6.3, "HSE06-D3(BJ)": 7.5, "rev-vdW-DF2": 4.2, "RPBE": 3.1}, "spread_in_decades": 3.3}, {"celsius": 250, "log10_per_second": {"r²SCAN+rVV10": 7.4, "HSE06-D3(BJ)": 8.4, "rev-vdW-DF2": 5.7, "RPBE": 4.8}, "spread_in_decades": 2.7}, {"celsius": 350, "log10_per_second": {"r²SCAN+rVV10": 8.2, "HSE06-D3(BJ)": 9.0, "rev-vdW-DF2": 6.7, "RPBE": 6.0}, "spread_in_decades": 2.3}]}, {"of": "Backwards from the path's end over the saddle.", "rates": [{"celsius": 150, "log10_per_second": {"r²SCAN+rVV10": 9.3, "HSE06-D3(BJ)": 9.2, "rev-vdW-DF2": 9.1, "RPBE": 8.5}, "spread_in_decades": 0.2}, {"celsius": 250, "log10_per_second": {"r²SCAN+rVV10": 9.9, "HSE06-D3(BJ)": 9.8, "rev-vdW-DF2": 9.7, "RPBE": 9.2}, "spread_in_decades": 0.2}, {"celsius": 350, "log10_per_second": {"r²SCAN+rVV10": 10.3, "HSE06-D3(BJ)": 10.2, "rev-vdW-DF2": 10.1, "RPBE": 9.7}, "spread_in_decades": 0.2}]}]}, "notes": ["A separate search over sites and conformers found no product of this equation alone that lies more than 0.05 eV below this path's.", "The bond Nb129–O120 is already made at the path's start, so the reagent is chemically bound there, and any barrier to that bond's forming is unknown.", "rev-vdW-DF2's values are less sure, since the program warned of the surface before the step, the saddle, the path's end and the adsorbed complex (changed order, unconfirmed state, lower energy magnetic state).", "In rev-vdW-DF2 the atoms' moments differ much from r²SCAN+rVV10's in the surface before the step, the saddle, the path's end and the adsorbed complex.", "RPBE's values are less sure, since the program warned of the surface before the step, the saddle, the path's end and the adsorbed complex (changed order, lower energy magnetic state, unconfirmed state).", "In RPBE the atoms' moments differ much from r²SCAN+rVV10's in the surface before the step, the saddle, the path's end and the adsorbed complex."], "states": {"about": "All of these are r²SCAN+rVV10's, unless a key names another method. An atom's number is its place in the cell, and a bonded neighbour is any atom within about 1.3 times the sum of the covalent radii, which at a saddle can be a mere contact. Energies count from the surface before the step, with any arriving gas far away. An imaginary wavenumber is from DFT's curvature along a direction that the optimiser's model gave, so its size is a lower limit. Atoms' moments are Hirshfeld's. A slab's gap and edges are those of the whole thin slab at its k-points, surface states and underside included, so they aren't the material's own. Those points omit Γ, so they can overstate even the slab's gap, and serve only to compare states. Where a molecule has no bound empty level, its LUMO is a state of its box. The dipole is the whole cell's, and is positive where its positive end is on top.", "in_order": [{"state": "the surface before the step", "is": "a minimum", "lengths_Å": {"O120–Cu60": 1.81}, "bonded_neighbours_Å": {"Cu60": "O120 1.81, O112 1.90, O100 1.93", "O120": "Cu60 1.81, Cu47 1.90, Cu61 1.91"}, "bader_charges_e": {"Cu60": 0.99, "O120": -1.07}, "moments_muB": {"cell": 0.0, "Cu60": 0.51}, "gap_eV": {"r²SCAN+rVV10": 0.4, "HSE06-D3(BJ)": 2.13}, "band_edges_from_the_vacuum_eV": {"r²SCAN+rVV10": {"highest_filled": -5.4, "lowest_empty": -5.01}, "HSE06-D3(BJ)": {"highest_filled": -6.23, "lowest_empty": -4.11}}, "dipole_e_Å": 0.01}, {"state": "the arriving gas", "is": "a molecule of NbF₅", "lengths_Å": {"Nb129–F130": 1.87}, "bonded_neighbours_Å": {"Nb129": "F133 1.84, F132 1.84, F134 1.84, F131 1.87, F130 1.87", "F130": "Nb129 1.87"}, "bader_charges_e": {"Nb129": 3.08, "F130": -0.64}, "homo_lumo_gap_eV": {"r²SCAN+rVV10": 6.54, "HSE06-D3(BJ)": 8.02}}, {"state": "the adsorbed complex", "is": "a minimum off the path, the lowest that was found with the gas whole, which may lie at another site", "energy_eV": -2.41, "lengths_Å": {"Nb129–F130": 1.86, "Nb129–O120": 2.0, "F131–Cu60": 1.99}, "bonded_neighbours_Å": {"Cu60": "O112 1.90, O100 1.90, O120 2.01, F131 1.99, Cu62 2.75", "O120": "Nb129 2.00, Cu47 2.00, Cu60 2.01, Cu61 2.03", "Nb129": "F130 1.86, F132 1.86, F133 1.86, F134 2.00, F131 2.03, O120 2.00", "F130": "Nb129 1.86", "F131": "Cu60 1.99, Nb129 2.03"}, "bader_charges_e": {"Cu60": 1.11, "O120": -1.19, "Nb129": 3.08, "F130": -0.64, "F131": -0.71, "sum over the atoms from the gas": -0.23}, "moments_muB": {"cell": 0.0, "Cu60": 0.57}, "gap_eV": {"r²SCAN+rVV10": 0.39, "HSE06-D3(BJ)": 2.09}, "dipole_e_Å": -0.45, "other_bonds_since_the_reactants": "Cu45–F134 and Cu60–F131 formed"}, {"state": "the path's start", "is": "a minimum", "energy_eV": -2.31, "lengths_Å": {"F130–Cu60": 1.94, "Nb129–O120": 2.2, "Nb129–F130": 2.04, "O120–Cu60": 1.94}, "other_bonds_since_the_reactants": "Cu62–F132 and O119–Nb129 formed"}, {"state": "the saddle", "is": "a saddle", "energy_eV": -1.93, "lengths_Å": {"F130–Cu60": 1.87, "Nb129–O120": 2.0, "Nb129–F130": 2.7, "O120–Cu60": 2.01}, "angles_deg": {"Nb129–F130–Cu60": 79, "O120–Cu60–F130": 81, "F130–Nb129–O120": 63, "Cu60–O120–Nb129": 96}, "imaginary_wavenumber_per_cm": 155, "bonded_neighbours_Å": {"Cu60": "F130 1.87, O100 1.90, O112 1.92, O120 2.01, Cu45 2.60", "O120": "Cu47 1.96, Cu60 2.01, Cu61 2.05, Nb129 2.00", "Nb129": "F133 1.84, F131 1.86, F134 1.90, F132 1.99, O120 2.00, O119 2.26", "F130": "Cu60 1.87"}, "bader_charges_e": {"Cu60": 1.12, "O120": -1.15, "Nb129": 3.03, "F130": -0.72, "sum over the atoms from the gas": -0.27}, "moments_muB": {"cell": 0.0, "Cu60": 0.58}, "gap_eV": {"r²SCAN+rVV10": 0.39, "HSE06-D3(BJ)": 2.05}, "dipole_e_Å": -0.57, "other_bonds_since_the_reactants": "Cu62–F132 and O119–Nb129 formed"}, {"state": "the path's end", "is": "a minimum", "energy_eV": -2.17, "lengths_Å": {"F130–Cu60": 1.92, "Nb129–O120": 2.01, "Nb129–F130": 3.56, "O120–Cu60": 2.01}, "bonded_neighbours_Å": {"Cu60": "F130 1.92, O112 1.92, O100 1.93, O120 2.01", "O120": "Cu47 1.99, Cu60 2.01, Cu61 2.11, Nb129 2.01", "Nb129": "F133 1.84, F131 1.87, F134 1.88, F132 2.04, O120 2.01, O119 2.09", "F130": "Cu60 1.92, Cu45 1.97"}, "bader_charges_e": {"Cu60": 1.13, "O120": -1.17, "Nb129": 3.02, "F130": -0.7, "sum over the atoms from the gas": -0.29}, "moments_muB": {"cell": 0.0, "Cu60": 0.58}, "gap_eV": {"r²SCAN+rVV10": 0.38, "HSE06-D3(BJ)": 2.01}, "dipole_e_Å": -0.54, "other_bonds_since_the_reactants": "Cu45–F130, Cu62–F132 and O119–Nb129 formed"}]}, "structures": {"about": "Positions in Å of the reacting groups and the atoms that hold them, with the vacuum along +z. The minima and saddles are r²SCAN+rVV10's. The slab is periodic in its plane, so two bonded atoms may be printed a cell apart.", "the path's start": "Cu45 -3.66 9.61 13.60; Cu47 0.36 6.55 13.59; Cu60 -0.84 9.73 13.64; Cu61 -2.47 6.70 13.78; Cu62 2.07 9.68 13.68; O100 -0.87 9.41 11.75; O112 -0.49 11.56 13.19; O119 1.70 7.86 14.21; O120 -0.91 7.88 14.24; Nb129 0.46 8.30 15.91; F130 -0.67 9.97 15.56; F131 1.69 8.10 17.29; F132 1.73 9.89 15.58; F133 -0.91 8.09 17.15; F134 0.46 6.37 15.88", "the saddle": "Cu45 -3.59 9.64 13.71; Cu47 0.35 6.56 13.57; Cu60 -1.00 9.78 13.56; Cu61 -2.53 6.68 13.75; Cu62 1.94 9.67 13.66; O100 -0.79 9.41 11.71; O112 -0.56 11.60 13.15; O119 1.64 7.86 14.22; O120 -0.94 7.88 14.22; Nb129 0.14 8.26 15.86; F130 -1.82 10.01 15.23; F131 1.67 8.12 16.91; F132 0.88 10.04 15.39; F133 -0.97 8.56 17.30; F134 0.05 6.37 16.04", "the path's end": "Cu45 -3.58 9.69 13.68; Cu47 0.37 6.57 13.55; Cu60 -1.00 9.77 13.72; Cu61 -2.49 6.71 13.78; Cu62 1.95 9.70 13.65; O100 -0.80 9.39 11.83; O112 -0.60 11.58 13.22; O119 1.74 7.84 14.22; O120 -0.85 7.88 14.40; Nb129 0.50 8.04 15.89; F130 -2.29 10.12 15.10; F131 2.05 7.97 16.92; F132 0.96 9.96 15.40; F133 -0.63 8.77 17.15; F134 0.26 6.19 16.17"}, "run_times": ["search for a molecule's low forms with the learned potential OrbMol-v2 (6 atoms): 16 s on 8 vCPUs (AMD EPYC).", "search for the step's paths with the learned potential PET-MAD and D3(BJ) (134 atoms): 3,985 s on 16 vCPUs (Intel Xeon).", "r²SCAN+rVV10 relaxation, with the learned potential PET-MAD choosing the steps, 11 runs (128 to 134 atoms): 402 to 2,804 s each on 16 vCPUs (AMD EPYC, Intel Xeon).", "r²SCAN+rVV10 single point, with a search for lower electronic states, 13 runs (128 to 134 atoms): 628 to 3,450 s each on 16 vCPUs (AMD EPYC, Intel Xeon).", "r²SCAN+rVV10 relaxation of a molecule in the DFT code, with the learned potential PET-MAD choosing the steps (6 atoms): 18 s on 8 vCPUs (AMD EPYC).", "r²SCAN+rVV10 single point of a molecule in the DFT code, with a search for lower electronic states (6 atoms): 21 s on 8 vCPUs (AMD EPYC).", "r²SCAN+rVV10 search for saddles and their ends in the DFT code, with the learned potential PET-MAD choosing the steps (134 atoms): 6,549 s on 16 vCPUs (AMD EPYC).", "search for the lowest product with the learned potential PET-MAD and D3(BJ) (134 atoms): 819 s on 16 vCPUs (AMD EPYC).", "rev-vdW-DF2 single point of a molecule in the DFT code, with a search for lower electronic states (6 atoms): 17 s on 8 vCPUs (AMD EPYC).", "RPBE single point of a molecule in the DFT code, with a search for lower electronic states (6 atoms): 10 s on 8 vCPUs (AMD EPYC).", "HSE06-D3(BJ) single point of a molecule in the DFT code, with a search for lower electronic states (6 atoms): 21 s on 8 vCPUs (AMD EPYC).", "rev-vdW-DF2 single point, with a search for lower electronic states (128 atoms): 7,133 s on 16 vCPUs (Intel Xeon).", "RPBE single point, with a search for lower electronic states (128 atoms): 4,035 s on 16 vCPUs (AMD EPYC).", "HSE06-D3(BJ) single point, with a search for lower electronic states (128 atoms): 37 s on one H200.", "rev-vdW-DF2 single points on 3 structures in the DFT code, with a search for lower electronic states (134 atoms): 15,141 s on 16 vCPUs (AMD EPYC).", "RPBE single points on 3 structures in the DFT code, with a search for lower electronic states (134 atoms): 12,261 s on 16 vCPUs (AMD EPYC).", "HSE06-D3(BJ) single points on 3 structures in the DFT code, with a search for lower electronic states (134 atoms): 159 s on one H200.", "r²SCAN+rVV10 force constants by finite differences in the DFT code, 4 runs (128 to 134 atoms): 3,083 to 9,880 s each on 16 vCPUs (AMD EPYC).", "r²SCAN+rVV10 force constants by finite differences in the DFT code (6 atoms): 108 s on 8 vCPUs (AMD EPYC)."]}